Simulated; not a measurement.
{"formula": "Mg3SbN", "space_group": "Pm-3m", "property": "band gap under pressure", "method": {"name": "r²SCAN, from cells of slightly less and more volume with the shape and atoms relaxed, at 0 K", "program": "dft", "known_error": "In our tests of r²SCAN on nine mostly stiff crystals without moments, the gap's dE/d ln V was on average 1.0 eV from the measured one and its dE/dP 7 meV per GPa, though a soft crystal's error per GPa can be many times that."}, "notes": ["The slopes leave out spin–orbit coupling, which can change them.", "The remaining notes are on the crystal's structure and ground state.", "The gap in r²SCAN is typically 20 to 30% too narrow, by our tests.", "With spin–orbit coupling a gap in r²SCAN is usually too narrow, so it needn't be nearer the real one than the gap without."], "caution": "Some of these results are doubtful; see the notes after them.", "values": {"gap_slope_with_pressure_meV_per_GPa": 24.0, "gap_slope_with_log_volume_eV": -2.07, "least_direct_gap_slope_with_log_volume_eV": 0.75, "hydrostatic_bulk_modulus_GPa": 86.1}, "structure": {"cell": {"a": 4.344}, "sites": [["Mg", "3c", 0, 0.5, 0.5], ["Sb", "1a", 0, 0, 0], ["N", "1b", 0.5, 0.5, 0.5]], "relaxed_in": "r²SCAN", "starting_structure": "a calculated one from the Materials Project"}, "ground_state": {"method": "r²SCAN", "program": "dft", "energy_above_hull_meV_per_atom": 0, "band_gap_eV": 1.22, "band_gap_with_spin_orbit_eV": 1.08, "magnetic_order": "none"}, "notes_on_the_results": {"notes": ["With 2% less and more volume (steps of 0.02 in ln V), and the shape and atoms relaxed, the pressure changes by +1.79 and −1.65 GPa, which is a bulk modulus of 86.1 GPa.", "The r²SCAN gap changes by +41 meV when squeezed and by −41 meV when stretched, so dE/d ln V is −2.07 eV and dE/dP is 24.0 meV per GPa.", "The least direct gap changes by −16 meV when squeezed and by +14 meV when stretched, so its dE/d ln V is 0.75 eV and its dE/dP is −8.7 meV per GPa.", "A slope of under 1 eV in the volume is within the method's error, so even its sign is unsure."]}, "run_times": {"this_property": ["r²SCAN relaxation in a fixed cell, 3 runs (5 atoms, 500 k-points, 1 step): 5 to 7 s each on 4 vCPUs (AMD EPYC), summing to 18 s.", "r²SCAN single point with band energies, 3 runs (5 atoms, 108 k-points, bands at 19 k-points): 5 to 6 s each on 4 vCPUs (AMD EPYC), summing to 16 s.", "Together these used 2.3 vCPU-minutes."]}}